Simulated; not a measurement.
{"formula": "NaCuSnO3", "space_group": "Pnma", "property": "Bader charges", "method": {"name": "r²SCAN, with Bader's analysis of the density", "program": "our DFT code", "known_error": "In our tests on over 100 crystals, our DFT code's and VASP's mean charges of an element differed by 0.01 e in the median, and by about 0.3 e at most, in perchlorates, where our DFT code's match a calculation with all the electrons."}, "notes": ["Sites are numbered by element in the order of the structure's list, and are given only where an element's atoms differ by 0.05 e or more.", "A Bader charge is not an oxidation state: in a salt it's usually smaller, and in an alloy it also counts how the atoms share the space.", "Our own script averages the atoms' charges, and gives any maximum of the density on a bond between two like atoms of a non-metal or metalloid to those atoms.", "The values leave out spin–orbit coupling.", "The remaining notes are on the crystal's structure and ground state.", "r²SCAN binds monovalent Cu in oxides too weakly against divalent Cu and the metal, by about 0.1 eV for each Cu atom in our test against measurement. So it makes Cu₂O unstable against CuO and Cu, though the real one is stable.", "r²SCAN puts Cu's and Ag's filled d levels too high, so such a compound's gap is typically 0.8 to 1.5 eV too narrow, and can close."], "values": {"mean_charges_e": {"Na": 0.88, "Cu": 0.53, "Sn": 2.5, "O": -1.3}, "charges_of_unlike_sites_e": {"O1": -1.29, "O2": -1.28, "O3": -1.34}, "mean_basin_volumes_Å3": {"Na": 8.9, "Cu": 17.6, "Sn": 10.4, "O": 15.0}}, "structure": {"cell": {"a": 12.164, "b": 3.189, "c": 8.438}, "sites": [["Na", "4c", 0.2259, 0.25, 0.1289], ["Cu", "4c", 0.0895, 0.25, 0.4744], ["Sn", "4c", 0.0289, 0.25, 0.8339], ["O", "4c", 0.0603, 0.25, 0.2602], ["O", "4c", 0.1473, 0.25, 0.6741], ["O", "4c", 0.4086, 0.25, 0.4776]], "relaxed_in": "r²SCAN", "starting_structure": "a calculated one from the Open Quantum Materials Database"}, "ground_state": {"method": "r²SCAN", "program": "our DFT code", "energy_above_hull_meV_per_atom": 67, "magnetic_order": "none"}, "run_times": {"this_property": ["Our DFT code, r²SCAN single point with Bader charges (24 atoms, 144 k-points): 20 s on 16 vCPUs (Intel Xeon)."]}}